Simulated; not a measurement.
{"formula": "TlAcBi2O6", "space_group": "R3", "property": "spin–orbit splittings at the band edges", "method": {"name": "r²SCAN with spin–orbit coupling", "program": "dft", "known_error": "In our tests on 11 semiconductors with no atom heavier than tellurium, r²SCAN's split-off energies were typically 5% under the measured ones (in Carrier and Wei, arXiv:cond-mat/0403409), while its gaps are usually too narrow, and its spin splittings have had only one test against measurement (Sakano et al., arXiv:1205.3005)."}, "notes": ["The bands, and so the gap, were made self-consistent with spin–orbit coupling, with no atom moved.", "Coordinates of k are in the reciprocal axes of the conventional cell.", "The remaining notes are on the crystal's structure and ground state.", "The gap in r²SCAN is typically 20 to 30% too narrow, by our tests.", "With spin–orbit coupling a gap in r²SCAN is usually too narrow, so it needn't be nearer the real one than the gap without."], "values": {"r²SCAN_gap_without_the_coupling_eV": 2.48, "r²SCAN_gap_with_the_coupling_eV": 2.26, "valence_top_at": "near k = (0.34, 0.37, 0.25)", "conduction_bottom_at": "near k = (0.13, 0.21, 0.42)", "valence_spin_splitting_meV": 61, "conduction_spin_splitting_meV": 200}, "structure": {"cell": {"a": 6.233, "c": 14.936}, "sites": [["Tl", "3a", 0, 0, 0], ["Bi", "3a", 0, 0, 0.218], ["Bi", "3a", 0, 0, 0.7191], ["Ac", "3a", 0, 0, 0.4888], ["O", "9b", 0.0368, 0.2928, 0.6193], ["O", "9b", 0.0781, 0.6773, 0.7865]], "relaxed_in": "r²SCAN", "starting_structure": "a calculated one from the Alexandria database"}, "ground_state": {"method": "r²SCAN", "program": "dft", "energy_above_hull_meV_per_atom": 108, "magnetic_order": "none"}, "notes_on_the_results": {"notes": ["Without the coupling, neither edge is a threefold level that lies clear of the other bands, so no split-off energy is given.", "Spins at the valence edge: the band's two branches lie 61 meV apart. The edge is a valley away from the k-points at which time reversal makes them meet, so it has no linear coefficient. Of such points the band comes nearest to the edge at the zone-boundary point k = (0, 0.5, 1), 97 meV lower, near which its branches part by 2αk, with α of 0.21 eV Å roughly along [3 1 0], 0.12 roughly along [1 2 1], and next to nothing at right angles to both.", "Spins at the conduction edge: the band's two branches lie 198 meV apart. The edge is a valley away from the k-points at which time reversal makes them meet, so it has no linear coefficient. Of such points the band comes nearest to the edge at the zone-boundary point k = (0, 0.5, 1), 158 meV higher, near which its branches part by 2αk, with α of 0.54 eV Å roughly along [1 −2 0], 0.21 roughly along [3 2 1], and next to nothing at right angles to both."]}, "run_times": {"this_property": ["r²SCAN+SOC single point with band energies (10 atoms, 4×4×4 k-mesh, with a search for the band edges over many further k-points): 83 s on 16 vCPUs (AMD EPYC)."]}}